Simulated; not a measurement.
{"formula": "SrRhPdSi2", "space_group": "I-4m2", "property": "Bader charges", "method": {"name": "r²SCAN, with Bader's analysis of the density", "program": "our DFT code", "known_error": "In our tests on over 100 crystals, our DFT code's and VASP's mean charges of an element differed by 0.01 e in the median, and by about 0.3 e at most, in perchlorates, where our DFT code's match a calculation with all the electrons."}, "notes": ["A Bader charge is not an oxidation state: in a salt it's usually smaller, and in an alloy it also counts how the atoms share the space.", "Our own script averages the atoms' charges, and gives any maximum of the density on a bond between two like atoms of a non-metal or metalloid to those atoms.", "Electrons between the atoms, as in an electride, count as an atom's unless the density has a maximum there."], "structure": {"cell": {"a": 4.198, "c": 10.264}, "sites": [["Sr", "2a", 0, 0, 0], ["Rh", "2c", 0, 0.5, 0.25], ["Pd", "2d", 0, 0.5, 0.75], ["Si", "4e", 0, 0, 0.3705]], "relaxed_in": "r²SCAN", "starting_structure": "a calculated one from the Open Quantum Materials Database"}, "values": {"mean_charges_e": {"Sr": 1.38, "Rh": -0.89, "Pd": -0.79, "Si": 0.15}, "mean_basin_volumes_Å3": {"Sr": 17.0, "Rh": 20.3, "Pd": 19.7, "Si": 16.7}}, "ground_state": {"method": "r²SCAN", "program": "our DFT code", "energy_above_hull_meV_per_atom": 45, "magnetic_order": "none"}, "run_times": {"this_property": ["Our DFT code, r²SCAN single point with Bader charges (5 atoms, 972 k-points): 14 s on 4 vCPUs (AMD EPYC)."]}}